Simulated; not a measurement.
{"formula": "Sr2Rh4Bi3", "space_group": "Cmce", "property": "orbital make-up of the electronic states", "method": {"name": "r²SCAN, with Löwdin's projections of the states", "program": "our DFT code", "known_error": "In our tests on 61 crystals, our DFT code and VASP agreed within 0.05 eV on a centre and 1 point on a share nine times in ten, but another choice of orbitals often changes a share by 10 to 60% of itself, and typically moves a centre by 0.1 eV, or by 0.3 for an early metal's d and 0.7 for a metal's p."}, "notes": ["Our DFT code projects the states on free atoms' orbitals, made orthogonal by Löwdin's method, and our own script averages over energy, so counts and shares are approximate.", "A shell's centre is the mean energy of the middle 80% of its filled states, over all its element's atoms, and its marks are the means around their 10% and 90% points. Its count includes its share of the bonds, so a formally empty shell has one too.", "Energies are from the Fermi level, and states are counted down to −12 eV, or −17 for Bi 6s and Bi 6p. A shell may have gaps between its marks, so its centre is a mean and needn't be a level. Weight in a distant band can pull a mark far out, and the centre too.", "Densities of states are of both spins, and are converged to about 5%, except beside narrow peaks and in dips. Those at the Fermi level are averaged over about 0.1 eV, so beside a steep edge they take in its tail.", "The rest of the states lies in shells that aren't named, such as most elements' outer s, or in no orbital, as between the atoms. Most metals' empty p shells aren't projected on, so their neighbours' counts and shares take in part of that weight.", "The empty d shell of Sr is projected on for the shares, and not for the counts.", "The d shell of Sr is wide enough to take in part of the neighbours' states, so its weight at the Fermi level can be too high.", "These states are calculated without spin–orbit coupling, which would split Bi 6p."], "structure": {"cell": {"a": 6.412, "b": 16.563, "c": 7.533}, "sites": [["Sr", "8f", 0, 0.1, 0.4183], ["Rh", "8e", 0.25, 0.4259, 0.25], ["Rh", "8f", 0, 0.17, 0.0134], ["Bi", "4a", 0, 0, 0], ["Bi", "8e", 0.25, 0.262, 0.25]], "relaxed_in": "r²SCAN", "starting_structure": "a calculated one from the Alexandria database"}, "values": {"filled_shells": {"Rh 4d": {"electrons_per_atom": 8.6, "centre_eV": -2.0, "lower_mark_eV": -3.8, "upper_mark_eV": -0.9}, "Bi 6s": {"electrons_per_atom": 1.7, "centre_eV": -11.47, "lower_mark_eV": -12.5, "upper_mark_eV": -6.9}, "Bi 6p": {"electrons_per_atom": 3.4, "centre_eV": -3.52, "lower_mark_eV": -5.2, "upper_mark_eV": -0.9}}, "states_at_the_fermi_level_per_eV_per_atom": 0.65, "mean_states_per_eV_per_atom_in_ranges_from_the_fermi_level": {"−1.5 to 0 eV": 1.05, "−0.3 to 0 eV": 0.63, "0 to 0.3 eV": 0.45, "0 to 1.5 eV": 0.43}, "shares_at_the_fermi_level_percent": {"Rh 4d": 54, "Bi 6p": 25, "Sr 4d": 10, "Bi 6s": 3, "the rest": 8}, "states_at_the_fermi_level_per_eV_per_atom_of_its_element": {"Sr 4d": 0.28, "Rh 4d": 0.79, "Bi 6s": 0.067, "Bi 6p": 0.48}}, "ground_state": {"method": "r²SCAN", "program": "our DFT code", "energy_above_hull_meV_per_atom": 78, "magnetic_order": "none"}, "notes_on_the_results": {"notes": ["Within 1.5 eV of the Fermi level the density of states, per eV and atom and averaged over about 0.1 eV, is highest (2.46) at −1.45 eV. It stays above half of that from −2.38 to −1.12 eV, which reaches beyond those 1.5 eV. Within 1.5 eV of the Fermi level it is lowest (0.26) at +1.10 eV."]}, "run_times": {"this_property": ["Our DFT code, r²SCAN single point with density of states, 2 runs (18 atoms, 180 k-points, 1,089-point k-mesh for the density of states): 2.4 to 2.5 min each on 16 vCPUs (Intel Xeon).", "Of these, the runs added for the analysis of the shells (methods run: r²SCAN) used 40 vCPU-minutes.", "Of these, the runs added for the analysis of the Fermi level (methods run: r²SCAN) used 38 vCPU-minutes.", "A calculation may also rest on runs that weren't added for it."]}}